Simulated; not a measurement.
{"material": "amorphous SiO₂ on monolayer WSe₂", "family": "amorphous insulators on monolayer channels", "design": {"channel": "WSe2", "host": "Si", "guest": null, "share": 0.3, "nitrogen": 0}, "what": "one periodic stack of amorphous SiO₂ and monolayer WSe₂, with two interfaces", "formula": "W12H8O96Se24Si46", "method": "A stack is periodic, with one perfect trigonal prismatic sheet of 12 formula units between the two faces of a film of the insulator. The film was melted and quenched alone by the learned potential PET-MAD, with every mass set to 25 u, and four hydrogens on each face, which extra anions balance (two H₂O in an oxide). Restraints kept it within 21 Å, the anions apart, and each hydrogen on an anion near its face. That potential, with D3's dispersion, laid the sheet on the film and set the stack's height. Then r²SCAN+rVV10 relaxed its atoms for up to about eight steps at Γ, and r²SCAN at one other k-point lined up the sheet and the film's middle by the potentials at their atoms. The insulator's edges are medians over 6 cells of the glass alone, which PET-MAD quenched and r²SCAN relaxed. They are from PBE0 with 1/ε∞ of exact exchange, in one snapshot of PET-MAD's zero-point and 300 K vibrations. The sheet is cut from the 2H crystal, as r²SCAN+rVV10 relaxes that. Its edges are the free sheet's in HSE06, each moved as spin–orbit coupling moves r²SCAN's. The code is our DFT code, but for the crystal, the spin–orbit shifts and the glass's ε∞, which are VASP's.", "check_against_measurements": {"summary": "This method failed its check, against 20 barriers for holes by photoemission on MoS₂ and WS₂ of one or more layers. A change of insulator was 1.31 eV off (root mean square), where 0.5 was allowed and predicting no change gives 1.28. The values were 1.0 eV off, and the worst, one each of TiO₂ and ZnO, 2.5 eV. Three changes of channel on silica were 0.95 eV off, against 0.57. Six conduction edges by internal photoemission were from 0.4 eV too low to 1.4 eV too high. These figures are from before hydrogen was tethered to the anions in the melt. The channel's gap, which the barrier for electrons subtracts, is unchecked, as are the density, the permittivity and the bonds.", "properties": {}}, "caveats": ["The barriers rest on the dipoles of the film's faces, which the potential and the assumed amount of hydrogen set, and the standard errors leave that out. The potential feels no long-range field, and nothing keeps a film unpolarised. So a stack's barriers are for the film's middle, between faces whose own can differ by 2 eV. An insulator that is grown on a sheet may meet it quite differently, and its screening of the sheet's gap isn't included.", "A stack has a gap if r²SCAN gives it over 0.3 eV at its one k-point. The others are averaged in, and the mean is unsound if they are the majority.", "By our own rule, a cell is partly crystallised if its cations' strongest Bragg peak is over half a perfect crystal's. Glassy ones have 0.15 to 0.4 of it, and some lie between.", "The hybrid's gaps of these glasses can miss those of real films by about 2 eV either way. Silica's is 9.9 eV against a measured 8.9 (Afanas'ev and Stesmans, 2000).", "The quick quench leaves defects in some films, such as molecules of water, or silicon with under four anions."], "against_photoemission": "In this design's estimate for four sheets, against channels of more than one layer, the insulator's conduction edge over the channel's valence edge is 0.70 eV below one group's measured value.", "this_stack": {"electron_barrier_ev": 2.808, "hole_barrier_ev": 5.259, "r2scan_gap_at_one_k_point_ev": 2.303}, "mean_of_all_stacks": {"electron_barrier_ev": 2.394, "hole_barrier_ev": 5.673, "percent_with_a_gap": 93.75}, "partly_crystallised": false, "strongest_bragg_peak_of_the_cations": 0.182, "closest_pair_across_without_hydrogen": {"atoms": "Se–O", "angstrom": 3.18}, "hydrogens_on_no_anion": 0, "quench_ps": 13.8, "structure_from_learned_potential": {"lattice_angstrom": [[11.424, 0.0, 0.0], [-5.712, 9.894, 0.0], [0.0, 0.0, 28.003]], "sites_fractional": [["W", 0.1599, 0.6622, 0.062], ["Se", 0.8275, 0.3287, 0.0028], ["Se", 0.8264, 0.3286, 0.1213], ["W", 0.3266, 0.9952, 0.0617], ["Se", 0.993, 0.6614, 0.0026], ["Se", 0.993, 0.6619, 0.1213], ["W", 0.16, 0.1627, 0.0617], ["Se", 0.826, 0.8279, 0.0023], ["Se", 0.8263, 0.8282, 0.121], ["W", 0.327, 0.4949, 0.0625], ["Se", 0.993, 0.1622, 0.0024], ["Se", 0.9936, 0.1617, 0.121], ["W", 0.493, 0.8286, 0.062], ["Se", 0.1604, 0.4948, 0.0034], ["Se", 0.1597, 0.4955, 0.1216], ["W", 0.4933, 0.3291, 0.0618], ["Se", 0.1592, 0.9949, 0.0027], ["Se", 0.1583, 0.9951, 0.1204], ["W", 0.6599, 0.6616, 0.0621], ["Se", 0.327, 0.3291, 0.0025], ["Se", 0.3266, 0.328, 0.1214], ["W", 0.8266, 0.995, 0.0618], ["Se", 0.4932, 0.6613, 0.0031], ["Se", 0.4935, 0.6624, 0.1216], ["W", 0.6602, 0.1618, 0.0618], ["Se", 0.3263, 0.8284, 0.0025], ["Se", 0.3264, 0.8289, 0.1212], ["W", 0.8263, 0.4953, 0.062], ["Se", 0.4939, 0.1625, 0.0025], ["Se", 0.4936, 0.1623, 0.1207], ["W", 0.992, 0.8276, 0.0618], ["Se", 0.6601, 0.4956, 0.0028], ["Se", 0.6597, 0.4951, 0.1215], ["W", 0.9932, 0.3281, 0.0622], ["Se", 0.6597, 0.9948, 0.0025], ["Se", 0.6601, 0.9953, 0.1212], ["Si", 0.0774, 0.4447, 0.3831], ["O", 0.6813, 0.8936, 0.5777], ["Si", 0.1306, 0.5039, 0.7585], ["O", 0.0568, 0.3418, 0.7563], ["O", 0.294, 0.2771, 0.5268], ["Si", 0.9094, 0.9418, 0.7964], ["O", 0.9339, 0.6305, 0.8496], ["O", 0.4866, 0.6287, 0.4505], ["O", 0.1575, 0.9944, 0.6231], ["Si", 0.4459, 0.933, 0.683], ["O", 0.5528, 0.7345, 0.7331], ["Si", 0.5245, 0.5496, 0.6104], ["O", 0.9538, 0.41, 0.598], ["O", 0.8126, 0.999, 0.29], ["O", 0.1847, 0.9994, 0.4946], ["O", 0.2888, 0.5089, 0.5078], ["O", 0.0787, 0.2034, 0.2792], ["Si", 0.3564, 0.6791, 0.3404], ["O", 0.4984, 0.2721, 0.3374], ["Si", 0.5594, 0.6804, 0.3998], ["Si", 0.1794, 0.9265, 0.6702], ["O", 0.5883, 0.1345, 0.3826], ["O", 0.1204, 0.3361, 0.567], ["O", 0.5093, 0.2641, 0.2433], ["Si", 0.6938, 0.2203, 0.7143], ["O", 0.311, 0.3597, 0.317], ["O", 0.3065, 0.7837, 0.3257], ["O", 0.3031, 0.0298, 0.8993], ["O", 0.5972, 0.7939, 0.8872], ["O", 0.9961, 0.8296, 0.5542], ["Si", 0.0575, 0.1586, 0.4061], ["O", 0.3228, 0.9405, 0.6601], ["O", 0.9124, 0.022, 0.4117], ["Si", 0.7752, 0.5413, 0.8628], ["Si", 0.0495, 0.8458, 0.499], ["Si", 0.1983, 0.2037, 0.3105], ["Si", 0.0701, 0.6219, 0.8541], ["Si", 0.7503, 0.1846, 0.4905], ["O", 0.9223, 0.9507, 0.6258], ["Si", 0.8313, 0.8826, 0.4419], ["O", 0.2608, 0.1259, 0.2803], ["Si", 0.416, 0.7206, 0.7556], ["O", 0.7247, 0.6402, 0.8872], ["O", 0.8157, 0.8296, 0.7557], ["Si", 0.8451, 0.459, 0.3415], ["O", 0.0539, 0.5157, 0.4304], ["Si", 0.9338, 0.1118, 0.255], ["Si", 0.1671, 0.9326, 0.7741], ["O", 0.6632, 0.2588, 0.4734], ["O", 0.7502, 0.4263, 0.9019], ["O", 0.5204, 0.5483, 0.3676], ["O", 0.4881, 0.7584, 0.3748], ["Si", 0.8164, 0.8746, 0.2605], ["O", 0.409, 0.6158, 0.298], ["O", 0.8899, 0.1562, 0.6068], ["O", 0.1309, 0.1788, 0.4571], ["O", 0.0409, 0.5236, 0.9006], ["O", 0.6559, 0.3284, 0.7366], ["Si", 0.7174, 0.4819, 0.7553], ["O", 0.6794, 0.7667, 0.234], ["O", 0.8192, 0.5295, 0.6368], ["Si", 0.7018, 0.2486, 0.4172], ["O", 0.0816, 0.7255, 0.4875], ["Si", 0.0251, 0.6696, 0.7223], ["O", 0.39, 0.829, 0.7279], ["O", 0.925, 0.0872, 0.7861], ["O", 0.1187, 0.85, 0.3176], ["O", 0.3391, 0.6541, 0.8983], ["Si", 0.4688, 0.1178, 0.3484], ["Si", 0.4475, 0.5027, 0.3161], ["Si", 0.9327, 0.1915, 0.7457], ["Si", 0.8792, 0.0539, 0.6485], ["O", 0.9298, 0.9868, 0.2226], ["O", 0.455, 0.0571, 0.2943], ["O", 0.5596, 0.0802, 0.7019], ["O", 0.3749, 0.4806, 0.5896], ["O", 0.7843, 0.2862, 0.667], ["Si", 0.9644, 0.2871, 0.5731], ["O", 0.1895, 0.7732, 0.8653], ["Si", 0.614, 0.8469, 0.6299], ["O", 0.0578, 0.9596, 0.8008], ["O", 0.9709, 0.43, 0.3408], ["Si", 0.6405, 0.8976, 0.5232], ["O", 0.1395, 0.1366, 0.3622], ["Si", 0.6611, 0.7009, 0.7567], ["O", 0.7644, 0.3929, 0.3906], ["O", 0.9816, 0.6786, 0.248], ["Si", 0.5824, 0.3597, 0.2899], ["Si", 0.0319, 0.9602, 0.5877], ["Si", 0.3112, 0.9279, 0.861], ["O", 0.5651, 0.6889, 0.6368], ["O", 0.8719, 0.5749, 0.7392], ["O", 0.6447, 0.0384, 0.512], ["O", 0.3277, 0.0069, 0.3723], ["O", 0.2917, 0.5674, 0.751], ["O", 0.2939, 0.7048, 0.4593], ["O", 0.6182, 0.6718, 0.8123], ["O", 0.7208, 0.7715, 0.4055], ["O", 0.2993, 0.9817, 0.8082], ["O", 0.1007, 0.5509, 0.8096], ["O", 0.8835, 0.2573, 0.5231], ["O", 0.1545, 0.7641, 0.3997], ["O", 0.7383, 0.3966, 0.2965], ["Si", 0.1443, 0.675, 0.4457], ["Si", 0.8199, 0.3893, 0.6234], ["O", 0.7275, 0.9509, 0.667], ["O", 0.6455, 0.5682, 0.572], ["O", 0.7994, 0.1882, 0.4343], ["O", 0.7483, 0.8916, 0.4874], ["O", 0.6859, 0.3403, 0.5877], ["Si", 0.23, 0.8529, 0.3539], ["Si", 0.97, 0.7366, 0.2999], ["O", 0.4872, 0.7724, 0.5202], ["O", 0.645, 0.5633, 0.7347], ["Si", 0.6748, 0.4704, 0.6071], ["O", 0.1037, 0.7715, 0.7666], ["O", 0.5476, 0.4416, 0.6424], ["Si", 0.384, 0.1122, 0.2567], ["O", 0.9028, 0.6195, 0.3401], ["O", 0.0604, 0.0787, 0.5491], ["O", 0.0822, 0.5662, 0.7156], ["O", 0.4339, 0.7558, 0.8116], ["Si", 0.4562, 0.7822, 0.8678], ["O", 0.5605, 0.4902, 0.2834], ["O", 0.1939, 0.0022, 0.7215], ["O", 0.0582, 0.769, 0.6766], ["O", 0.2312, 0.5474, 0.3655], ["O", 0.8346, 0.8861, 0.8476], ["O", 0.3284, 0.007, 0.213], ["Si", 0.3875, 0.6538, 0.4844], ["O", 0.9609, 0.1421, 0.6946], ["O", 0.8962, 0.2137, 0.2278], ["O", 0.0579, 0.2976, 0.3936], ["O", 0.9367, 0.8375, 0.4615], ["O", 0.4891, 0.8703, 0.6394], ["O", 0.6992, 0.4743, 0.8131], ["O", 0.4471, 0.9194, 0.8748], ["Si", 0.1723, 0.1341, 0.506], ["O", 0.8725, 0.7993, 0.2938], ["Si", 0.6955, 0.7494, 0.8603], ["Si", 0.2714, 0.3988, 0.5471], ["O", 0.791, 0.1922, 0.7488], ["H", 0.0661, 0.683, 0.2411], ["H", 0.8018, 0.1788, 0.2214], ["H", 0.638, 0.6741, 0.2447], ["H", 0.2546, 0.0017, 0.1943], ["H", 0.8309, 0.422, 0.9089], ["H", 0.369, 0.0618, 0.9246], ["H", 0.1197, 0.5197, 0.9105], ["H", 0.3783, 0.6236, 0.9223]]}, "structure_after_r2scan": {"lattice_angstrom": [[11.424, 0.0, 0.0], [-5.712, 9.894, 0.0], [0.0, 0.0, 28.003]], "sites_fractional": [["W", 0.1531, 0.6527, 0.0619], ["Se", 0.8206, 0.3192, 0.0025], ["Se", 0.8195, 0.3189, 0.1217], ["W", 0.3197, 0.9853, 0.0619], ["Se", 0.9857, 0.6522, 0.0022], ["Se", 0.9863, 0.6521, 0.1216], ["W", 0.1532, 0.1533, 0.0621], ["Se", 0.8192, 0.8187, 0.0022], ["Se", 0.8196, 0.8186, 0.1219], ["W", 0.3199, 0.485, 0.0627], ["Se", 0.9863, 0.1523, 0.0023], ["Se", 0.9867, 0.1527, 0.1216], ["W", 0.486, 0.8192, 0.0622], ["Se", 0.1541, 0.4852, 0.0032], ["Se", 0.1528, 0.4859, 0.122], ["W", 0.4867, 0.3199, 0.0622], ["Se", 0.1517, 0.9853, 0.0027], ["Se", 0.1517, 0.9852, 0.1209], ["W", 0.6535, 0.6524, 0.0624], ["Se", 0.32, 0.3194, 0.0025], ["Se", 0.32, 0.3185, 0.1223], ["W", 0.82, 0.9853, 0.0622], ["Se", 0.4864, 0.6516, 0.0032], ["Se", 0.4866, 0.6528, 0.1221], ["W", 0.6539, 0.1522, 0.0618], ["Se", 0.3196, 0.8191, 0.0021], ["Se", 0.3193, 0.8188, 0.1217], ["W", 0.8193, 0.4856, 0.062], ["Se", 0.4871, 0.1532, 0.0026], ["Se", 0.4876, 0.1528, 0.1211], ["W", 0.9848, 0.8178, 0.062], ["Se", 0.6529, 0.4862, 0.0026], ["Se", 0.6533, 0.4858, 0.1222], ["W", 0.9864, 0.3187, 0.0622], ["Se", 0.6532, 0.9851, 0.0023], ["Se", 0.6534, 0.9858, 0.1219], ["Si", 0.0766, 0.4474, 0.3831], ["O", 0.6851, 0.8941, 0.5774], ["Si", 0.136, 0.5076, 0.759], ["O", 0.0627, 0.3452, 0.7561], ["O", 0.2968, 0.2792, 0.5263], ["Si", 0.9149, 0.9446, 0.7964], ["O", 0.9382, 0.6328, 0.8497], ["O", 0.4862, 0.6321, 0.4495], ["O", 0.1608, 0.9954, 0.6227], ["Si", 0.4508, 0.9366, 0.6824], ["O", 0.5581, 0.7375, 0.7326], ["Si", 0.5271, 0.5511, 0.6103], ["O", 0.9576, 0.4132, 0.5975], ["O", 0.8098, 0.001, 0.2911], ["O", 0.1843, 0.0019, 0.4937], ["O", 0.2923, 0.5116, 0.508], ["O", 0.0763, 0.2026, 0.281], ["Si", 0.3552, 0.6808, 0.3395], ["O", 0.497, 0.2736, 0.3379], ["Si", 0.5591, 0.6835, 0.3989], ["Si", 0.1841, 0.9285, 0.67], ["O", 0.5836, 0.1351, 0.3843], ["O", 0.1226, 0.3376, 0.5664], ["O", 0.5067, 0.263, 0.2437], ["Si", 0.6986, 0.2242, 0.7141], ["O", 0.3105, 0.3613, 0.3172], ["O", 0.3053, 0.7855, 0.3251], ["O", 0.3029, 0.0313, 0.8987], ["O", 0.6027, 0.7983, 0.8869], ["O", 0.9968, 0.8324, 0.5538], ["Si", 0.0576, 0.1621, 0.4063], ["O", 0.3281, 0.9443, 0.6592], ["O", 0.9125, 0.0251, 0.4115], ["Si", 0.7798, 0.5441, 0.8633], ["Si", 0.0491, 0.8485, 0.4983], ["Si", 0.1979, 0.2048, 0.3111], ["Si", 0.0744, 0.6241, 0.8548], ["Si", 0.751, 0.1868, 0.491], ["O", 0.9257, 0.953, 0.626], ["Si", 0.8309, 0.8853, 0.4411], ["O", 0.2601, 0.1262, 0.2817], ["Si", 0.4224, 0.7255, 0.7557], ["O", 0.7291, 0.643, 0.8871], ["O", 0.8214, 0.8332, 0.7553], ["Si", 0.8427, 0.4604, 0.3419], ["O", 0.0533, 0.5169, 0.4309], ["Si", 0.9315, 0.1138, 0.2561], ["Si", 0.1731, 0.9357, 0.7741], ["O", 0.6645, 0.2616, 0.4745], ["O", 0.7514, 0.4272, 0.9017], ["O", 0.5205, 0.5514, 0.3668], ["O", 0.4872, 0.761, 0.374], ["Si", 0.8132, 0.8768, 0.2614], ["O", 0.4066, 0.6161, 0.2976], ["O", 0.8927, 0.1583, 0.6066], ["O", 0.1283, 0.1827, 0.4581], ["O", 0.0447, 0.5255, 0.9008], ["O", 0.6605, 0.3317, 0.7365], ["Si", 0.7224, 0.4856, 0.7556], ["O", 0.6742, 0.7697, 0.2358], ["O", 0.8232, 0.5336, 0.6358], ["Si", 0.6997, 0.2494, 0.4179], ["O", 0.0808, 0.7277, 0.4871], ["Si", 0.0303, 0.6721, 0.7224], ["O", 0.3951, 0.832, 0.7269], ["O", 0.9297, 0.09, 0.7858], ["O", 0.1148, 0.8493, 0.3176], ["O", 0.3429, 0.6555, 0.8959], ["Si", 0.4665, 0.1191, 0.3488], ["Si", 0.4467, 0.5041, 0.3154], ["Si", 0.9383, 0.1953, 0.7457], ["Si", 0.8831, 0.0569, 0.6485], ["O", 0.9271, 0.9889, 0.2237], ["O", 0.455, 0.0587, 0.295], ["O", 0.565, 0.0841, 0.701], ["O", 0.3772, 0.4811, 0.5897], ["O", 0.7889, 0.2909, 0.6667], ["Si", 0.9667, 0.2893, 0.5729], ["O", 0.1938, 0.7758, 0.8647], ["Si", 0.6179, 0.8491, 0.6297], ["O", 0.0636, 0.9634, 0.8003], ["O", 0.9701, 0.4338, 0.3412], ["Si", 0.6423, 0.9002, 0.5233], ["O", 0.1423, 0.1403, 0.3637], ["Si", 0.6666, 0.7044, 0.7567], ["O", 0.7633, 0.393, 0.3912], ["O", 0.9725, 0.6699, 0.25], ["Si", 0.5803, 0.3595, 0.2898], ["Si", 0.0351, 0.9624, 0.5879], ["Si", 0.3153, 0.9307, 0.8613], ["O", 0.568, 0.6908, 0.6365], ["O", 0.8767, 0.5771, 0.7387], ["O", 0.6462, 0.0414, 0.5133], ["O", 0.3245, 0.0073, 0.372], ["O", 0.2975, 0.5722, 0.7518], ["O", 0.2931, 0.7065, 0.4601], ["O", 0.624, 0.6762, 0.8122], ["O", 0.7204, 0.7744, 0.4049], ["O", 0.3052, 0.9841, 0.8079], ["O", 0.1035, 0.5531, 0.8097], ["O", 0.8855, 0.2597, 0.523], ["O", 0.1543, 0.764, 0.3993], ["O", 0.7361, 0.3963, 0.2971], ["Si", 0.1437, 0.6765, 0.4456], ["Si", 0.8239, 0.3932, 0.6231], ["O", 0.7314, 0.9533, 0.6667], ["O", 0.6472, 0.5695, 0.5715], ["O", 0.7968, 0.1877, 0.4346], ["O", 0.7487, 0.8954, 0.4866], ["O", 0.6894, 0.3427, 0.5876], ["Si", 0.2277, 0.8534, 0.3532], ["Si", 0.9652, 0.7362, 0.3004], ["O", 0.489, 0.7751, 0.52], ["O", 0.6504, 0.5668, 0.7344], ["Si", 0.678, 0.4728, 0.6066], ["O", 0.1089, 0.7745, 0.7663], ["O", 0.5515, 0.4443, 0.6422], ["Si", 0.3818, 0.1114, 0.257], ["O", 0.8968, 0.6204, 0.3413], ["O", 0.0634, 0.0817, 0.5497], ["O", 0.0871, 0.5684, 0.7156], ["O", 0.4432, 0.7656, 0.811], ["Si", 0.4618, 0.7869, 0.8677], ["O", 0.559, 0.4902, 0.283], ["O", 0.1992, 0.0043, 0.7212], ["O", 0.0636, 0.7706, 0.6762], ["O", 0.2306, 0.5504, 0.3658], ["O", 0.8404, 0.8887, 0.8474], ["O", 0.3231, 0.003, 0.2146], ["Si", 0.3885, 0.6566, 0.4843], ["O", 0.9654, 0.1457, 0.6943], ["O", 0.8992, 0.2206, 0.2305], ["O", 0.0565, 0.3, 0.3936], ["O", 0.9358, 0.8399, 0.4611], ["O", 0.494, 0.8741, 0.6386], ["O", 0.7048, 0.4783, 0.8131], ["O", 0.4511, 0.9228, 0.8754], ["Si", 0.1729, 0.1367, 0.5058], ["O", 0.8697, 0.8011, 0.2945], ["Si", 0.7006, 0.7527, 0.8605], ["Si", 0.274, 0.4005, 0.5469], ["O", 0.7965, 0.1962, 0.7482], ["H", 0.0595, 0.6947, 0.2369], ["H", 0.8096, 0.1898, 0.2185], ["H", 0.6391, 0.675, 0.2423], ["H", 0.2513, 0.9983, 0.1949], ["H", 0.8296, 0.4196, 0.9096], ["H", 0.3689, 0.0677, 0.9239], ["H", 0.1217, 0.5194, 0.9114], ["H", 0.3785, 0.62, 0.9196]]}, "definitions": "The barrier for holes is the channel's valence edge less the insulator's, and that for electrons is the insulator's conduction edge less the channel's. By our own rule, the glass's valence edge passes over one filled level for every 20 anions, which in oxides usually puts it 0.2 to 0.7 eV under the highest, and with nitrogen can put it further. Its conduction edge passes over up to as many empty levels that are spread over fewer than ten atoms.", "run_times": ["r²SCAN and HSE06 on the channel in our DFT code, 2 runs (3 to 12 atoms): 24 to 45 s each on 16 vCPUs (AMD EPYC, Intel Xeon).", "melt, quench and vibrations of the glass with PET-MAD, 6 runs (117 atoms): 2,438 to 2,602 s each on 4 vCPUs (AMD EPYC).", "r²SCAN relaxation of the glass in our DFT code, 6 runs (117 atoms): 114 to 294 s each on 16 vCPUs (AMD EPYC, Intel Xeon).", "levels of the glass in our DFT code, once with HSE06 and twice with dielectric-dependent PBE0, 6 runs (117 atoms): 205 to 374 s each on 16 vCPUs (AMD EPYC, Intel Xeon).", "melt and quench of the film with PET-MAD, 16 runs (150 atoms): 1,723 to 2,804 s each on 4 vCPUs (AMD EPYC).", "relaxation of the sheet on the film with PET-MAD and D3, 16 runs (186 atoms): 330 to 785 s each on 4 vCPUs (AMD EPYC).", "r²SCAN+rVV10 relaxation of the stack in our DFT code, 16 runs (186 atoms): 70 to 357 s each on 16 vCPUs (AMD EPYC, Intel Xeon)."]}